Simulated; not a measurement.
{"formula": "K3AlO3", "space_group": "C2/m", "property": "refractive index and optical absorption", "method": {"name": "r²SCAN by independent particles, moved to HSE06's gap, without excitons, local fields, phonons or spin–orbit coupling", "program": "dft", "known_error": "In our tests on 54 crystals with direct gaps over 1.2 eV, it missed the refractive index measured below the gap by 3% on average, while Abbe numbers were about a quarter too high, and absorption near the edge was often only half the measured."}, "notes": ["The remaining notes are on the crystal's structure and ground state.", "The gap in r²SCAN is typically 20 to 30% too narrow, by our tests."], "caution": "The crystal's structure or ground state is in some doubt; see the notes after the results.", "values": {"refractive_index_at_long_wavelengths": 1.61, "electronic_permittivity": 2.58, "refractive_index_at_589_nm": 1.63, "birefringence_at_long_wavelengths": 0.005, "birefringence_at_589_nm": 0.005, "abbe_number": 44, "onset_of_direct_absorption_at_1_per_μm_eV": 5.19, "onset_above_band_gap_eV": 0.59, "onset_of_direct_absorption_at_10_per_μm_eV": 5.82, "direct_absorption_at_589_nm_per_μm": 0, "efficiency_of_an_ideal_solar_cell_0.5_μm_thick_by_direct_absorption_percent": 0.0}, "structure": {"cell": {"a": 6.977, "b": 10.969, "c": 6.433, "beta": 102.7}, "sites": [["K", "4g", 0, 0.1952, 0], ["K", "4h", 0, 0.2659, 0.5], ["K", "4i", 0.3718, 0, 0.1472], ["Al", "4i", 0.1623, 0, 0.6455], ["O", "4i", 0.0993, 0, 0.3541], ["O", "8j", 0.2171, 0.3687, 0.2378]], "relaxed_in": "r²SCAN", "starting_structure": "a calculated one from the Materials Project"}, "ground_state": {"method": "r²SCAN", "program": "dft", "energy_above_hull_meV_per_atom": 0, "magnetic_order": "none"}, "notes_on_the_results": {"notes": ["Every transition is moved up by 0.95 eV, which makes the least direct gap 4.62 eV, as in HSE06. That is also its band gap, to within 0.02 eV.", "The transition across r²SCAN's least direct gap, at Γ, is forbidden or nearly so: its Kane energy 2|p|²/m is under 0.01 eV. The first transition at that point whose mean Kane energy is 1 eV or more lies 0.56 eV higher.", "Direct absorption that is under 1 per μm, but can still matter in a thick piece, begins at the least direct gap of 4.62 eV.", "Some polarisation reaches 1 per μm at 4.95 eV, and at 5.48 eV all of them do, a spread of 0.54 eV. The first polarisation lies along b and the last at 32° from c, 90° apart.", "Up to 12 eV, the mean ε₂, smoothed, has peaks of 1.1 at 6.6 eV and 2.5 at 9.0 eV.", "The onsets share the error of HSE06's gap. In our tests on crystals other than halides to which it gave 4 to 6 eV, HSE06 missed 14 measured band gaps by 0.4 eV on average, nearly always too narrow, and 28 edges of absorption by as much, either way.", "The remaining notes are on the crystal's structure and ground state.", "Learned potentials relaxed some other structures of this formula and put them higher, and DFT didn't calculate them, so one may still be lower."]}, "run_times": {"this_property": ["HSE06 single point with band energies (14 atoms, 3×3×3 k-mesh, bands at 5 k-points): 12 s on 16 vCPUs (AMD EPYC).", "r²SCAN single point with independent-particle optics, 2 runs (14 atoms, 80 k-points): 11 s (1 k-point for the optics, 27 empty bands) and 1.9 min (49 empty bands) on 4 vCPUs (AMD EPYC).", "Together these used 11 vCPU-minutes."]}}